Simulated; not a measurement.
{"formula": "BaSr3O4", "space_group": "Cmmm", "property": "point defect", "of": {"defect": "interstitial Sr"}, "method": {"name": "r²SCAN supercell at one k-point, searched from several starting structures in PBEsol, relaxed in VASP, given its energies by single points in our DFT code, corrected for its size, and set against HSE06's band edges", "program": "VASP 6.6.1 for the supercells' structures, with our DFT code for their energies, our DFT code for the band edges and the permittivity, and pydefect 0.10.1 for the correction", "known_error": "This sort of defect wasn't checked systematically, but donors' levels deeper than 0.1 eV were 0.4 eV from measured ones on average, and anion vacancies' 0.6 eV; formation energies were 0.5 eV off for Schottky and Frenkel pairs, nearly all in halides, and a like calculation of neutral oxygen vacancies was 0.8 eV off. All those tests but the oxygen vacancies' had VASP's energies for the supercells, and not our DFT code's. The cells weren't relaxed again in our DFT code, which would usually change the energies only slightly. A capture's relaxation and emission peak are more sensitive to that."}, "notes": ["Charges from +2 to 0 were calculated, in a supercell of 48 atoms whose images lie 9.8 Å apart. There, at one mean-value k-point, away from Γ, VASP relaxed seven defect structures with PBEsol, and then, with r²SCAN, the best at each charge that the defect held. A relaxation stops, often at its first step in the second functional, once it is predicted to gain under 4 meV more in the first or 8 meV in the second, and that gain is counted. One that runs out of steps may have up to 50 meV left. The size correction (after Kumagai and Oba) uses a static permittivity of 23 to 25 by axis.", "Only its likeliest places were calculated, so a lower one may have been missed. Only the nearest neighbours are listed, so longer bonds may be left out. HSE06 often makes so wide a gap too narrow, by a few tenths of an eV or, in the widest, by over 2 eV, so levels may lie further from one edge or both than is given, and one just inside the true gap may be missed. The edges' error also passes into the formation energies of charged states, and of those with a shallow or localised carrier.", "The remaining notes are on the crystal's structure and ground state.", "The gap in r²SCAN is typically 20 to 30% too narrow, by our tests."], "caution": "Some of these results are doubtful; see the notes after them.", "values": {"host_band_gap_eV": 4.17, "stable_charges": [2, 1, 0], "further_charges_may_be_stable": true, "transition_levels": [{"charges": "+2/+1", "above_valence_band_eV": 3.76, "below_conduction_band_eV": 0.41}, {"charges": "+1/0", "above_valence_band_eV": null, "below_conduction_band_eV": null}], "formation_energy_with_fermi_level_at_valence_band_top_eV": {"+2": -2.0, "+1": 1.76, "0": null}, "formation_energy_with_fermi_level_in_mid_gap_eV": 2.17, "growth_for_these_energies": {"favours_the_defect": "most", "chemical_potentials_from_elements_at_0_K_eV": {"Sr": -0.49}, "in_equilibrium_with": ["the phases into which the crystal would decompose, in its place", "solid BaO from the Materials Project", "solid SrO from the Materials Project", "solid Ba₂O from our own calculations"]}, "opposite_growth": {"chemical_potentials_from_elements_at_0_K_eV": {"Sr": -4.85}, "in_equilibrium_with": ["the phases into which the crystal would decompose, in its place", "O₂ gas at 1000 K and 1 bar", "solid SrO from the Materials Project"], "adds_to_formation_energy_eV": 4.36}, "unpaired_electrons": {"+2": 0, "+1": 1}, "capture_of_a_carrier": {"charge_before": 1, "captures": "hole", "zero_phonon_line_eV": 3.76, "relaxation_energy_eV": null, "mean_phonon_energy_meV": null, "huang_rhys_factor": null, "classical_barrier_to_nonradiative_capture_eV": null, "emission_peak_if_radiative_eV": null, "emission_width_at_300_K_eV": null}}, "structure": {"cell": {"a": 7.45, "b": 10.521, "c": 3.715}, "sites": [["Ba", "2a", 0, 0, 0], ["Sr", "2b", 0.5, 0, 0], ["Sr", "4f", 0.25, 0.25, 0.5], ["O", "4h", 0.261, 0, 0.5], ["O", "4i", 0, 0.255, 0]], "relaxed_in": "r²SCAN", "starting_structure": "a calculated one from the Alexandria database"}, "ground_state": {"method": "r²SCAN", "program": "our DFT code", "energy_above_hull_meV_per_atom": 26, "magnetic_order": "none"}, "notes_on_the_results": {"notes": ["Aligned by the mean electrostatic potential, HSE06's valence-band top lies 0.75 eV below r²SCAN's, and its conduction-band bottom 0.30 eV above r²SCAN's, whose gap is 3.12 eV with the supercell's settings. Unless it is said below, a deep level stays put while those edges move, so its depth changes by that edge's shift.", "The formation energies and levels are from single points in our DFT code with r²SCAN, at the same k-point, on the structures that VASP relaxed: the perfect cell's and the defect's at charges of +2, +1 and 0. The elements' energies are our DFT code's too, as the chemical potentials are. The structures, the spins, the orbitals that decide which states count, the band masses and the relaxation that follows a capture are VASP's. So are r²SCAN's own gap and band edges above, and the energy by which the perfect crystal traps a carrier, which therefore compares only roughly with the energies here.", "The level (+1/0) isn't given: a further electron may well be held like the one before it, but this method can't show how deeply. It isn't known whether the defect can turn negative.", "At a charge of +2, it has 4 O at 2.29 Å. At a charge of +1, with one unpaired electron and 78% of the atoms' spin on two Ba and three Sr, it has 4 O at 2.32 Å and 2 Sr at 2.81 Å.", "These energies put the crystal 26 meV per atom above its competing phases of other formulas, which is within the functional's error, so it is taken as level with them, which narrows the chemical potentials' range or fixes them. From its element at 0 K, whatever else that would form, it costs 0.49 eV less.", "At a charge of +1 the defect can capture a hole from the valence-band top, which frees 3.76 eV. The energy that the atoms then give to phonons is too sensitive to the small forces that were left on the initial structure, so it isn't given, and nor is what follows from it. Any error in HSE06's gap passes into these energies. The hole is taken from its band's edge, though by this method it first traps itself in this crystal, by 0.40 eV, which would lower the zero-phonon line by as much.", "These further numbers aren't settled. By r²SCAN's own states, at +2, +1 and 0, (+1/0) lies 0.53 eV inside the conduction band. A carrier in a wide orbital is counted from its band edge there, and moves with it from r²SCAN to HSE06. The energy of so spread an electron depends on the cell. At its one k-point, the perfect crystal's lowest empty level lies 0.41 eV above the conduction-band bottom.", "These numbers aren't settled, and are only for information. With the Fermi level at the valence-band top, the formation energy came out at 5.92 eV or less at a charge of 0. A bound isn't a run's energy, but that of the next charge with a weakly bound carrier added.", "O₂ is taken as no richer than at 1000 K and 1 bar, and all else is at 0 K. With the Fermi level less than 1.00 eV above the valence-band top its energy is below zero, so it would form until it had pushed the Fermi level back.", "The remaining notes are on the crystal's structure and ground state.", "Learned potentials relaxed some other structures of this formula and put them higher, and DFT didn't calculate them, so one may still be lower."]}, "run_times": {"this_property": ["Our DFT code, r²SCAN single point (8 atoms, 54 k-points): 6 s on 4 vCPUs (AMD EPYC).", "Our DFT code, HSE06 single point with band energies (8 atoms, 45 k-points, bands at 3 k-points): 23 s on 16 vCPUs (AMD EPYC).", "Our DFT code, r²SCAN single point with band energies (8 atoms, 128 k-points, bands at 4 k-points): 5 s on 4 vCPUs (AMD EPYC).", "Our DFT code, r²SCAN DFPT Γ-point phonons, permittivity and Born charges with their ground state (8 atoms, 54 k-points, further k-points of its own for the field's response): 15 s on 16 vCPUs (AMD EPYC).", "pydefect, finite-size charge corrections, 8 runs: 2 s each on 4 vCPUs (AMD EPYC), summing to 16 s.", "Our DFT code, r²SCAN single point, 4 runs (1 k-point): from 12 s (49 atoms, charged cell) to 32 s (48 atoms) on 4 vCPUs (Intel Xeon), summing to 92 s.", "Its runs, timed or not, include those on the perfect crystal, and any on an element, but not those behind its hull of competing phases."]}}